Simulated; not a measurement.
{"material": "amorphous SiO₂/largely crystalline HfO₂ with an oxide layer of 75% Ge and 25% Ce", "family": "dipole layers between amorphous silica and largely crystalline hafnia", "design": {"dopant": "Ge", "codopant": "Ce", "share": 25}, "added_cations_1e14_per_cm2": {"Ce": 1.81, "Ge": 5.44}, "method": "Learned potentials made this structure. NEP89 quenched the two films, and PET-MAD relaxed them, and then, with every mass set to 25 u, melted the middle of the stack at 5000 K, held it at 3200 K for 4.5 ps, cooled it to 1400 K in 9 ps and then to 100 K, and relaxed it. r²SCAN at 500 eV (PAW, Γ point, dipole correction) then relaxed it for up to 12 steps, towards 0.12 eV/Å. Atoms tagged 0 stayed where the potentials put them, and those tagged 2 moved as one body. The undoped stacks' and crystalline oxides' values were calculated beforehand in the DFT code, with the same PAW files. A threshold shift is the vacuum step of a blank, which is the same stack with a layer of HfO₂, less this stack's.", "check_against_measurements": "This method missed its check: for six elements, differences between mean shifts were 0.32 V off, where 0.25 was allowed and predicting no change gives 0.44. That supports a large change's direction, and not its size. The other quantities are unchecked. No measured shift was compared for Ce. No measured shift was compared for Ge.", "limits": "There is no silicon channel, gate metal or fixed charge, and the layer was put at the interface by hand. The potentials have no explicit long-range electrostatics. PET-MAD's energies favour large dipoles more than r²SCAN's do, so it probably exaggerates differences between layers. The slab's free faces can set its gap. The melt's height is fixed by an assumed volume for each oxide, which the added thickness mostly repeats.", "note": "This is one small glass. Its step scatters from glass to glass by 0.6 to 1.2 V, depending on the layer, so only the mean of many is a prediction. A state's shares are as the DFT code divides it among the atoms, and another division would give other shares.", "zero_of_the_shifts": "The blank only adds HfO₂ to HfO₂, which should shift nothing, yet its vacuum step lies 0.26 ± 0.05 V from that of the stack with no layer, for an unknown cause. So the zero of these shifts is unsure by about that much, and those from the blank were mostly more negative than the measured ones.", "threshold_shift_of_all_cells_V": {"mean": -0.281, "standard_error": 0.07, "cells": 121, "mean_from_the_stack_with_no_layer": -0.006}, "r2SCAN": {"vacuum_step_hafnia_less_silica_eV": -1.522, "slab_gap_eV": 0.727, "highest_filled_state_shares": {"O": 0.69, "Si": 0.0, "Hf": 0.01, "Ce": 0.29, "Ge": 0.0}, "lowest_empty_state_shares": {"O": 0.03, "Si": 0.0, "Hf": 0.0, "Ce": 0.97, "Ge": 0.0}, "threshold_shift_V": 0.246, "largest_force_left_eV_per_angstrom": 1.051, "dopants": {"Ce": {"effective_coordination_number": 2.87, "oxygen_bond_angstrom": 2.084, "share_of_its_oxygens_on_Si": 0.25, "share_of_its_oxygens_on_Hf": 0.5}, "Ge": {"effective_coordination_number": 4.1, "oxygen_bond_angstrom": 1.762, "share_of_its_oxygens_on_Si": 0.39, "share_of_its_oxygens_on_Hf": 0.48}}, "Si_O_Si_bridges": 40, "oxygens_on_one_Si": 16, "O_O_bonds": 0}, "structure_from_the_learned_potentials": {"cell_angstrom": [10.5, 10.5, 29.0], "elements": "O O O O O O Si O Si Si Si O O O O O Si Si Si O O O O O O Si Si Si O O O Si O O O O Si O O O O Si O O O O Si Si O O Si Si O O Si O O O O O Si Si Si Si O O O Si O O O Si O O Hf O O Hf Hf Hf O O O Hf O O O O Hf O O O Hf O O Hf O O O O Hf O Hf O O Hf O O O O O O Hf Hf Hf O Hf Hf O O O Hf Hf O Hf O O O Hf O Hf O O O O O O O O Hf Hf O O Hf O O O Ce O O Ge Ge Ge Ge O O Ce O O O O O O O O Ge Ge O", "tags": "010001100100101110101101100111011110100001101111011100001100000110101010222211121121122122122121222111221222211122111111122211121211212121222211111111111111111111111111", "positions_angstrom": [[2.609, 7.785, 8.231], [3.129, 7.281, 16.628], [5.663, 5.964, 8.448], [4.306, 8.141, 6.282], [8.296, 1.01, 6.119], [6.462, 7.557, 11.605], [0.126, 4.736, 11.976], [8.242, 5.737, 7.443], [5.286, 4.387, 8.381], [10.269, 7.739, 11.576], [10.488, 8.053, 6.396], [6.395, 3.799, 7.372], [3.79, 3.808, 12.172], [2.153, 3.563, 5.662], [5.027, 4.009, 9.929], [1.481, 9.939, 8.799], [3.151, 2.545, 12.959], [8.825, 5.439, 5.956], [1.293, 8.355, 8.958], [3.838, 4.085, 7.719], [5.012, 0.728, 10.413], [3.604, 9.875, 15.793], [0.274, 1.742, 5.952], [4.114, 1.22, 12.808], [1.014, 0.227, 13.341], [6.728, 1.001, 6.449], [0.624, 3.317, 6.197], [0.093, 1.955, 18.565], [7.843, 7.043, 9.648], [0.069, 0.547, 10.803], [6.477, 1.127, 8.077], [5.877, 0.105, 9.212], [1.745, 2.283, 12.148], [7.044, 9.676, 9.892], [6.431, 9.728, 15.311], [6.797, 8.0, 7.466], [1.148, 3.573, 9.324], [1.538, 8.068, 5.878], [9.853, 0.628, 8.147], [2.889, 5.972, 6.207], [6.051, 10.086, 6.025], [2.595, 8.806, 16.475], [1.478, 1.986, 9.26], [4.785, 4.361, 5.302], [1.363, 8.588, 15.38], [2.426, 4.416, 9.862], [4.117, 0.084, 11.625], [0.55, 0.668, 9.232], [9.567, 6.902, 5.658], [8.93, 8.615, 11.34], [1.305, 0.758, 11.84], [7.497, 8.325, 10.629], [9.976, 4.324, 5.627], [4.895, 9.647, 8.347], [7.15, 6.618, 8.26], [6.222, 2.207, 5.465], [9.532, 10.229, 15.036], [5.642, 7.192, 15.277], [7.487, 4.775, 5.193], [0.604, 3.731, 7.751], [3.409, 4.463, 6.185], [5.507, 8.925, 7.028], [6.265, 3.812, 5.752], [3.762, 4.648, 10.774], [0.961, 8.012, 10.513], [0.049, 7.833, 8.048], [0.082, 3.918, 10.536], [2.859, 7.511, 6.647], [3.942, 6.267, 10.926], [9.984, 9.557, 6.047], [1.493, 5.187, 12.704], [9.77, 0.587, 6.54], [8.934, 3.44, 21.793], [1.941, 8.691, 21.8], [7.184, 10.105, 22.278], [3.684, 1.045, 23.807], [2.389, 4.546, 17.329], [5.291, 3.406, 19.693], [3.546, 3.135, 16.339], [5.436, 2.192, 23.381], [1.249, 1.198, 19.391], [3.406, 7.271, 13.452], [3.69, 8.736, 23.758], [2.015, 8.435, 19.65], [2.826, 2.728, 14.535], [1.937, 5.969, 21.99], [7.187, 6.296, 23.802], [0.141, 5.448, 15.913], [7.186, 4.855, 22.276], [1.937, 3.441, 21.795], [6.968, 4.587, 20.0], [5.439, 3.438, 21.794], [3.685, 10.104, 22.281], [7.853, 1.064, 16.664], [8.936, 8.689, 21.796], [6.842, 8.127, 16.482], [0.187, 6.295, 23.804], [5.434, 0.718, 21.992], [7.186, 1.046, 23.802], [5.246, 1.797, 15.914], [8.797, 5.002, 15.119], [3.94, 2.068, 20.188], [8.935, 2.192, 23.378], [3.687, 3.487, 23.752], [5.101, 4.143, 17.591], [1.938, 7.44, 23.382], [1.936, 0.719, 21.992], [0.185, 1.047, 23.805], [3.688, 6.294, 23.803], [3.929, 4.875, 19.934], [7.186, 7.272, 20.018], [5.798, 6.958, 17.996], [0.186, 10.106, 22.28], [3.686, 4.855, 22.276], [7.544, 5.754, 18.5], [8.273, 9.03, 17.992], [3.738, 5.928, 18.218], [6.9, 2.928, 16.617], [8.079, 6.578, 16.494], [3.945, 4.959, 15.22], [3.494, 9.995, 19.991], [5.437, 7.441, 23.378], [1.936, 2.192, 23.38], [0.185, 8.737, 23.756], [5.602, 8.449, 19.618], [2.023, 9.334, 17.871], [0.189, 1.634, 16.925], [8.936, 0.716, 21.99], [8.949, 8.256, 19.727], [5.434, 8.689, 21.793], [7.574, 0.463, 18.591], [0.175, 3.554, 18.797], [5.437, 5.967, 21.988], [3.247, 1.607, 17.58], [7.184, 8.738, 23.752], [0.218, 8.033, 13.142], [7.186, 3.489, 23.754], [7.139, 9.864, 20.2], [0.183, 3.488, 23.751], [0.186, 4.856, 22.277], [8.937, 7.441, 23.381], [8.937, 5.968, 21.99], [3.873, 7.491, 19.616], [0.48, 5.249, 17.9], [6.661, 4.36, 15.107], [8.097, 6.246, 13.8], [5.477, 5.77, 12.952], [7.594, 5.229, 11.984], [5.689, 9.756, 17.818], [0.185, 9.168, 20.058], [5.473, 5.608, 14.681], [9.38, 1.318, 15.802], [0.357, 9.426, 14.215], [4.696, 7.314, 12.159], [9.898, 6.168, 11.464], [7.417, 3.599, 11.232], [2.088, 6.201, 14.512], [9.455, 6.411, 18.936], [6.429, 2.107, 18.52], [9.585, 4.251, 13.121], [1.69, 6.549, 18.852], [8.244, 4.212, 17.372], [9.224, 1.311, 19.106], [8.694, 2.814, 15.191], [4.589, 9.108, 12.018], [2.968, 1.062, 19.219], [5.168, 0.039, 16.153], [2.554, 10.463, 11.2]]}, "structure_after_r2SCAN": {"cell_angstrom": [10.5, 10.5, 29.0], "elements": "O O O O O O Si O Si Si Si O O O O O Si Si Si O O O O O O Si Si Si O O O Si O O O O Si O O O O Si O O O O Si Si O O Si Si O O Si O O O O O Si Si Si Si O O O Si O O O Si O O Hf O O Hf Hf Hf O O O Hf O O O O Hf O O O Hf O O Hf O O O O Hf O Hf O O Hf O O O O O O Hf Hf Hf O Hf Hf O O O Hf Hf O Hf O O O Hf O Hf O O O O O O O O Hf Hf O O Hf O O O Ce O O Ge Ge Ge Ge O O Ce O O O O O O O O Ge Ge O", "tags": "010001100100101110101101100111011110100001101111011100001100000110101010222211121121122122122121222111221222211122111111122211121211212121222211111111111111111111111111", "positions_angstrom": [[2.609, 7.785, 8.231], [3.254, 7.086, 16.486], [5.663, 5.964, 8.448], [4.306, 8.141, 6.282], [8.296, 1.01, 6.119], [6.413, 7.61, 11.526], [0.014, 4.62, 11.854], [8.242, 5.737, 7.443], [5.286, 4.387, 8.381], [10.272, 7.649, 11.515], [10.488, 8.053, 6.396], [6.395, 3.799, 7.372], [3.663, 3.816, 12.145], [2.153, 3.563, 5.662], [4.949, 3.97, 9.925], [1.495, 9.935, 8.722], [3.077, 2.508, 12.899], [8.825, 5.439, 5.956], [1.294, 8.362, 8.935], [3.838, 4.085, 7.719], [5.1, 0.707, 10.445], [3.707, 9.677, 15.599], [0.274, 1.742, 5.952], [4.086, 1.219, 12.767], [1.233, -0.045, 13.215], [6.728, 1.001, 6.449], [0.624, 3.317, 6.197], [0.216, 1.758, 18.384], [7.866, 7.124, 9.614], [0.094, 0.476, 10.753], [6.477, 1.127, 8.077], [5.903, 0.098, 9.199], [1.664, 2.181, 12.147], [7.118, 9.729, 9.865], [6.549, 9.566, 15.124], [6.797, 8.0, 7.466], [1.138, 3.529, 9.285], [1.538, 8.068, 5.878], [9.853, 0.628, 8.147], [2.889, 5.972, 6.207], [6.051, 10.086, 6.025], [2.716, 8.607, 16.307], [1.523, 1.956, 9.21], [4.785, 4.361, 5.302], [1.449, 8.361, 15.278], [2.348, 4.444, 9.842], [4.135, 0.069, 11.594], [0.575, 0.654, 9.19], [9.567, 6.902, 5.658], [8.932, 8.55, 11.375], [1.346, 0.646, 11.766], [7.51, 8.37, 10.609], [9.976, 4.324, 5.627], [4.895, 9.647, 8.347], [7.15, 6.618, 8.26], [6.222, 2.207, 5.465], [9.664, 10.096, 14.847], [5.696, 7.039, 15.13], [7.487, 4.775, 5.193], [0.604, 3.731, 7.751], [3.409, 4.463, 6.185], [5.507, 8.925, 7.028], [6.265, 3.812, 5.752], [3.697, 4.65, 10.73], [0.967, 8.037, 10.495], [0.049, 7.833, 8.048], [0.034, 3.757, 10.468], [2.859, 7.511, 6.647], [3.88, 6.269, 10.86], [9.984, 9.557, 6.047], [1.308, 4.996, 12.736], [9.77, 0.587, 6.54], [9.054, 3.197, 21.603], [2.061, 8.448, 21.61], [7.304, 9.861, 22.088], [3.804, 0.802, 23.617], [2.467, 4.396, 17.094], [5.403, 3.191, 19.506], [3.657, 2.966, 16.206], [5.556, 1.949, 23.191], [1.375, 1.008, 19.213], [3.427, 7.128, 13.396], [3.809, 8.493, 23.568], [2.125, 8.214, 19.467], [2.746, 2.705, 14.469], [2.057, 5.726, 21.8], [7.307, 6.052, 23.612], [0.214, 5.315, 15.714], [7.306, 4.611, 22.087], [2.056, 3.198, 21.606], [7.071, 4.378, 19.824], [5.559, 3.195, 21.604], [3.805, 9.861, 22.091], [7.979, 0.881, 16.482], [9.056, 8.446, 21.606], [6.934, 7.955, 16.296], [0.307, 6.052, 23.614], [5.554, 0.474, 21.802], [7.306, 0.803, 23.613], [5.344, 1.62, 15.716], [8.822, 4.9, 14.878], [4.069, 1.841, 20.026], [9.055, 1.949, 23.188], [3.807, 3.244, 23.562], [5.198, 3.962, 17.434], [2.058, 7.197, 23.192], [2.056, 0.476, 21.802], [0.305, 0.804, 23.615], [3.808, 6.05, 23.613], [4.029, 4.65, 19.755], [7.3, 7.085, 19.836], [5.894, 6.786, 17.83], [0.306, 9.863, 22.091], [3.806, 4.611, 22.086], [7.625, 5.573, 18.335], [8.374, 8.845, 17.8], [3.848, 5.736, 18.056], [7.034, 2.746, 16.422], [8.154, 6.4, 16.35], [4.134, 4.758, 15.063], [3.62, 9.771, 19.815], [5.557, 7.198, 23.188], [2.056, 1.949, 23.19], [0.305, 8.494, 23.566], [5.7, 8.254, 19.436], [2.175, 9.147, 17.713], [0.314, 1.448, 16.748], [9.056, 0.473, 21.8], [9.059, 8.065, 19.526], [5.554, 8.446, 21.603], [7.688, 0.282, 18.402], [0.301, 3.363, 18.593], [5.557, 5.723, 21.798], [3.387, 1.41, 17.422], [7.304, 8.494, 23.563], [0.243, 7.83, 13.075], [7.306, 3.245, 23.564], [7.25, 9.664, 20.002], [0.303, 3.245, 23.561], [0.306, 4.613, 22.088], [9.057, 7.198, 23.191], [9.057, 5.725, 21.8], [3.979, 7.275, 19.457], [0.546, 5.072, 17.705], [6.768, 4.185, 14.922], [8.073, 6.176, 13.677], [5.499, 5.677, 12.758], [7.536, 5.244, 11.616], [5.781, 9.585, 17.627], [0.298, 8.966, 19.872], [5.632, 5.472, 14.475], [9.502, 1.167, 15.623], [0.483, 9.215, 14.107], [4.687, 7.271, 12.091], [9.929, 6.088, 11.305], [7.587, 4.413, 9.961], [2.231, 5.892, 14.447], [9.554, 6.219, 18.748], [6.541, 1.919, 18.322], [9.344, 4.106, 12.834], [1.776, 6.346, 18.664], [8.331, 4.027, 17.214], [9.342, 1.118, 18.922], [8.824, 2.657, 15.015], [4.491, 9.078, 12.041], [3.094, 0.842, 19.049], [5.268, -0.142, 15.96], [2.622, 10.509, 11.027]]}, "run_times": ["melt and quench of 2 cells with the learned potential PET-MAD, 64 runs (168 atoms): 2,099 to 6,248 s each on 4 vCPUs (AMD EPYC, Intel Xeon).", "r²SCAN relaxation, 127 runs (168 atoms): 336 to 10,335 s each on 16 vCPUs (AMD EPYC, Intel Xeon).", "HSE06 single point, 4 runs (168 atoms): 605 to 1,280 s each on 16 vCPUs (AMD EPYC, Intel Xeon)."]}